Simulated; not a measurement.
{"formula": "Mg2Ag5Al", "space_group": "Pbam", "property": "electric field gradients and quadrupole couplings", "method": {"name": "r²SCAN", "program": "dft", "known_error": "In our tests on 74 crystals, 83 quadrupole couplings of various elements lay typically 10% from the measured ones, and within 25% four times in five, though small ones can be far off."}, "notes": ["The gradients are for atoms at rest. Vzz is the tensor's principal value of largest size. A coupling is the size of eQVzz/h, for the isotope's tabulated quadrupole moment Q (Stone, IAEA, INDC(NDS)-0833, 2021). A site's number counts its element's sites in the structure's order."], "caution": "Some of these results are doubtful; see the notes after them.", "structure": {"cell": {"a": 5.657, "b": 11.169, "c": 4.35}, "sites": [["Mg", "4g", 0.186, 0.1346, 0], ["Ag", "2b", 0, 0, 0.5], ["Ag", "4g", 0.1879, 0.3893, 0], ["Ag", "4h", 0.073, 0.7441, 0.5], ["Al", "2d", 0, 0.5, 0.5]], "relaxed_in": "r²SCAN", "starting_structure": "a calculated one from the Alexandria database"}, "values": {"sites": {"Mg": {"Vzz_1e21_V_per_m2": -0.16, "asymmetry": 0.59, "isotope": "25Mg", "quadrupole_coupling_size_MHz": 0.766, "highest_NQR_line_MHz": 0.217}, "Ag1": {"Vzz_1e21_V_per_m2": 2.52, "asymmetry": 0.92}, "Ag2": {"Vzz_1e21_V_per_m2": -1.97, "asymmetry": 0.5}, "Ag3": {"Vzz_1e21_V_per_m2": -1.85, "asymmetry": 0.01}, "Al": {"Vzz_1e21_V_per_m2": -0.79, "asymmetry": 0.9, "Vzz_axis": "along c", "isotope": "27Al", "quadrupole_coupling_size_MHz": 2.8, "highest_NQR_line_MHz": 0.753}}}, "ground_state": {"method": "r²SCAN", "program": "dft", "energy_above_hull_meV_per_atom": 10, "magnetic_order": "none"}, "notes_on_the_results": {"notes": ["At Al, a coarser mesh of k-points changes the gradient by 12%.", "By Löwdin's projections, Al's p orbital along the axis of Vzz holds 1.07 electrons, and the two across it 1.01 each on average. These counts move charge from anions to cations, so they compare only between sites with like neighbours, and to about 0.03 electron. In our tests an imbalance of under 0.2 electron followed the gradient poorly.", "At Mg, Ag1, Ag2 and Ag3, a coarser mesh of k-points may change the gradient by up to a quarter, or by 0.04 × 10²¹ V/m² where it is small.", "Where the asymmetry is near 1, Vzz's sign and axis say little."]}, "run_times": {"this_property": ["r²SCAN single point with electric field gradients, 2 runs (16 atoms): 14 s (336 k-points) and 25 s (640 k-points) on 16 vCPUs (AMD EPYC).", "r²SCAN single point (16 atoms, 336 k-points): 24 s on 16 vCPUs (AMD EPYC).", "Together these used 17 vCPU-minutes."]}}